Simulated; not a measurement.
{"material": "amorphous Zr₆₈La₃₂ oxynitride with 29% N", "family": "amorphous high-κ oxides", "design": {"base": "Zr", "second": "La", "second_percent": 32, "third": null, "third_percent": 0, "fourth": null, "fourth_percent": 0, "nitrogen": 29}, "nominal_atomic_percent": {"La": 12.27, "N": 17.88, "O": 43.77, "Zr": 26.08}, "method": "One cell of this glass, which learned potentials quenched from the melt and DFT then relaxed. One cell's values scatter about the glass's. Springs kept the hot anions from pairing. So fast a quench leaves more disorder than a real glass has, and the composition may really crystallise or unmix. VASP then calculated the cells in r²SCAN+rVV10 at one k-point, without spin. A cell counts as relaxed if no force is over 0.15 eV/Å. A learned potential proposes how the ions follow a strain or a field, and directions in which it slides are pinned. That can leave one cell's modulus a fifth too high. The moduli are Voigt's averages, an upper bound. Neighbours are counted within 1.32 times the cation's usual distance to its three nearest anions, and their means are over the cations. The mean bond length averages each kind of bond's median. The formation energy is from the elements' crystals and molecules, whose runs had their own cutoff and k-meshes, with no correction. The electrons' responses are plain r²SCAN's. The spectrum is of independent electrons on a finer mesh, with the empty bands raised by HSE06's shift. Tauc's line is fitted where α is 30,000 to 200,000 per cm, and no gap is given where it ends well below the cells' lowest transitions. The index is at 633 nm, from ε∞ in a finite field, with that spectrum's dispersion.", "check_against_measurements": {"summary": "Against measurements on dense films and bulk glasses of oxides and oxynitrides, this method's mean error, and its root-mean-square error in a change, were: density 1% low and 5% (45 cases); Young's modulus 18% low and 21% (29 cases); index 1% high and 3% (34 cases); dielectric constant κ 3% low and 37% (76 cases); Tauc gap 13% low and 23% (31 cases, and 1 with no value). Over amorphous materials of all sorts, they were 1% high and 2% for 50 bond lengths, and 1% high and 13% for 53 coordination numbers. No formation energy or thermal conductivity was compared.", "properties": {"density": {"bar": "met", "least_change_taken_as_resolved": "12%"}, "Young's modulus": {"bar": "missed, with an error in a change of 21% (23% among films), against a bar of 11% and 64% for predicting no change", "least_change_taken_as_resolved": "26%"}, "refractive index": {"bar": "missed, with an error in a change of 4.1% among films, against a bar of 3.5% and 19% for predicting no change", "least_change_taken_as_resolved": "7%"}, "dielectric constant κ": {"bar": "missed, with an error in a change of 37% (45% among films), against a bar of 15% and 90% for predicting no change", "least_change_taken_as_resolved": "57%"}, "Tauc gap": {"bar": "missed, with an error in a change of 23%, against a bar of 9% and 39% for predicting no change", "least_change_taken_as_resolved": "26%"}, "mean bond length": {"bar": "missed, with an error in a change of 2.7% among films, against a bar of 2% and 22% for predicting no change", "least_change_taken_as_resolved": "4%"}, "mean coordination number": {"bar": "missed, with an error in a change of 13% (15% among films), against a bar of 10% and 69% for predicting no change", "least_change_taken_as_resolved": "17%"}}}, "known_limit": "In the comparison with measurements, five of nine films with much La or Zr had a calculated κ of 1.6 to 1.8 times the measured one, though two of LaLuO₃ had a third too little. So a rise in κ that comes from adding either may not be real.", "atoms_in_the_cell": {"La": 12, "N": 18, "O": 43, "Zr": 26}, "density_g_per_cm3": 5.858, "youngs_modulus_gpa": 130.798, "mean_coordination": 6.211, "mean_bond_length_angstrom": 2.275, "formation_energy_ev_per_atom": -3.063, "static_dielectric_constant": 25.348, "refractive_index": 2.389, "tauc_gap_ev": 3.471, "bulk_modulus_gpa": 118.16, "shear_modulus_gpa": 49.714, "electronic_dielectric_constant": 5.383, "hse06_gap_between_levels_at_gamma_ev": 3.366, "failures": [], "structure_from_the_learned_potential": {"cubic_cell_side_angstrom": 11.231, "positions_angstrom": {"La": [[6.145, 6.833, 1.592], [6.47, 1.07, 4.184], [2.431, 6.616, 2.1], [6.081, 1.105, 0.426], [9.852, 1.284, 1.229], [4.76, 4.159, 3.947], [9.98, 11.142, 5.686], [5.16, 8.802, 9.964], [6.78, 6.255, 8.406], [1.746, 6.507, 9.034], [10.11, 7.386, 2.884], [4.904, 4.236, 10.924]], "N": [[6.777, 5.062, 3.23], [7.748, 7.93, 3.663], [3.333, 10.859, 8.969], [2.392, 3.224, 4.014], [5.433, 10.276, 3.532], [5.979, 10.959, 9.63], [7.168, 3.425, 0.448], [11.166, 9.356, 4.25], [3.538, 0.084, 0.879], [8.127, 7.441, 6.558], [10.992, 6.874, 7.317], [8.939, 5.326, 9.322], [8.407, 4.51, 6.269], [2.423, 0.291, 3.648], [5.317, 5.154, 6.534], [1.014, 5.502, 0.292], [9.424, 5.217, 3.81], [2.518, 8.747, 6.351]], "O": [[3.19, 0.23, 6.324], [3.416, 4.856, 9.246], [0.483, 4.47, 8.983], [7.613, 0.512, 1.996], [0.73, 0.784, 7.044], [8.3, 1.955, 5.493], [5.368, 2.454, 5.915], [11.1, 9.484, 7.128], [7.111, 1.213, 7.82], [1.21, 9.732, 9.792], [7.528, 8.576, 9.111], [9.688, 10.038, 9.634], [6.725, 3.828, 8.8], [2.892, 8.878, 3.28], [2.45, 5.648, 6.893], [6.2, 9.336, 1.045], [9.729, 2.761, 8.193], [9.342, 9.417, 1.405], [5.649, 10.56, 6.276], [10.657, 7.543, 10.038], [1.053, 1.786, 9.811], [0.508, 10.913, 0.943], [0.764, 6.472, 4.322], [8.451, 10.058, 7.117], [3.942, 8.001, 0.877], [8.089, 10.527, 4.423], [4.441, 7.444, 8.202], [10.074, 3.569, 0.072], [11.087, 1.722, 4.666], [0.864, 2.332, 1.569], [0.703, 8.32, 1.529], [8.387, 1.184, 10.441], [4.496, 2.35, 8.701], [2.248, 3.014, 6.789], [4.879, 2.165, 2.53], [8.866, 6.141, 1.127], [4.331, 5.303, 1.74], [11.184, 3.988, 6.143], [9.059, 2.665, 2.908], [3.057, 2.857, 0.32], [5.916, 6.392, 10.616], [5.236, 8.183, 5.31], [3.334, 5.943, 4.436]], "Zr": [[3.966, 9.949, 5.054], [3.924, 3.903, 7.577], [10.189, 5.728, 10.891], [0.665, 8.031, 5.78], [7.62, 9.718, 2.503], [1.831, 1.574, 5.188], [8.337, 3.27, 9.974], [7.888, 10.922, 8.999], [9.458, 8.374, 8.065], [10.832, 9.293, 11.101], [2.868, 1.837, 2.211], [9.975, 5.111, 7.555], [8.274, 4.329, 2.073], [1.663, 4.83, 5.187], [9.652, 3.355, 4.808], [7.813, 5.992, 4.831], [1.18, 9.985, 2.812], [1.142, 3.501, 11.198], [4.283, 9.737, 1.94], [7.15, 9.042, 5.596], [1.862, 10.321, 7.62], [4.967, 0.552, 7.936], [4.101, 6.849, 6.287], [0.462, 2.592, 8.041], [7.066, 3.02, 6.897], [2.183, 0.158, 10.559]]}}, "structure_relaxed_by_dft": {"cubic_cell_side_angstrom": 11.217, "positions_angstrom": {"La": [[6.164, 6.803, 1.551], [6.452, 1.069, 4.182], [2.43, 6.612, 2.072], [6.077, 1.094, 0.433], [9.833, 1.27, 1.22], [4.769, 4.184, 3.929], [9.952, 11.125, 5.689], [5.091, 8.796, 9.954], [6.756, 6.247, 8.395], [1.798, 6.515, 9.011], [10.109, 7.389, 2.861], [4.875, 4.197, 10.906]], "N": [[6.798, 5.077, 3.222], [7.754, 7.921, 3.65], [3.365, 10.817, 8.981], [2.395, 3.22, 4.022], [5.445, 10.233, 3.537], [5.953, 10.95, 9.652], [7.162, 3.44, 0.443], [11.127, 9.381, 4.229], [3.549, 0.057, 0.908], [8.129, 7.425, 6.565], [10.997, 6.874, 7.282], [8.923, 5.347, 9.277], [8.402, 4.492, 6.233], [2.453, 0.291, 3.672], [5.313, 5.16, 6.511], [1.061, 5.509, 0.264], [9.45, 5.202, 3.797], [2.499, 8.735, 6.35]], "O": [[3.183, 0.223, 6.349], [3.4, 4.801, 9.231], [0.444, 4.479, 8.961], [7.597, 0.524, 2.011], [0.705, 0.778, 7.033], [8.277, 1.935, 5.48], [5.353, 2.439, 5.974], [11.072, 9.472, 7.123], [7.108, 1.209, 7.845], [1.211, 9.78, 9.757], [7.483, 8.57, 9.093], [9.666, 10.008, 9.623], [6.717, 3.83, 8.8], [2.893, 8.868, 3.285], [2.451, 5.573, 6.875], [6.206, 9.302, 1.055], [9.662, 2.763, 8.16], [9.355, 9.475, 1.406], [5.648, 10.57, 6.261], [10.678, 7.563, 9.996], [0.995, 1.797, 9.796], [0.553, 10.938, 0.927], [0.765, 6.498, 4.275], [8.419, 10.039, 7.117], [3.93, 7.981, 0.854], [8.072, 10.51, 4.421], [4.273, 7.396, 8.247], [10.061, 3.584, 0.059], [11.064, 1.691, 4.626], [0.851, 2.377, 1.597], [0.706, 8.333, 1.517], [8.38, 1.184, 10.439], [4.497, 2.346, 8.738], [2.241, 2.961, 6.823], [4.861, 2.188, 2.532], [8.912, 6.136, 1.099], [4.333, 5.283, 1.747], [11.178, 3.951, 6.136], [9.038, 2.652, 2.894], [3.035, 2.718, 0.262], [5.876, 6.361, 10.585], [5.227, 8.184, 5.377], [3.318, 5.941, 4.435]], "Zr": [[3.961, 9.94, 5.081], [3.919, 3.868, 7.548], [10.218, 5.74, 10.823], [0.652, 8.049, 5.757], [7.628, 9.71, 2.499], [1.822, 1.557, 5.203], [8.337, 3.267, 9.951], [7.864, 10.88, 9.009], [9.455, 8.366, 8.081], [10.867, 9.313, 11.077], [2.854, 1.837, 2.23], [9.968, 5.121, 7.514], [8.297, 4.33, 2.051], [1.634, 4.844, 5.146], [9.647, 3.316, 4.786], [7.835, 5.983, 4.815], [1.185, 9.994, 2.808], [1.135, 3.485, 11.173], [4.29, 9.695, 1.947], [7.143, 9.036, 5.603], [1.839, 10.309, 7.654], [4.964, 0.575, 7.927], [4.07, 6.829, 6.291], [0.43, 2.59, 8.024], [7.085, 3.006, 6.906], [2.242, 0.236, 10.553]]}}, "run_times": ["melt and quench on the learned potential PET-MAD-S 1.6 (with VASP's single points, to correct its pressure), 6 runs (99 to 102 atoms): 6,234 to 9,965 s each on 4 vCPUs (AMD EPYC).", "r²SCAN+rVV10 relaxation in VASP, 6 runs (99 to 102 atoms): 505 to 1,057 s each on 16 vCPUs (AMD EPYC, Intel Xeon).", "r²SCAN response to a field in VASP, 4 runs (99 atoms): 2,167 to 4,579 s each on 16 vCPUs (AMD EPYC, Intel Xeon).", "r²SCAN+rVV10 force constants in VASP, 4 runs (99 atoms): 617 to 1,256 s each on 16 vCPUs (AMD EPYC, Intel Xeon).", "r²SCAN+rVV10 elastic constants in VASP, 6 runs (99 to 102 atoms): 1,134 to 2,799 s each on 16 vCPUs (AMD EPYC).", "HSE06 levels in VASP, 4 runs (99 atoms): 393 to 650 s each on 16 vCPUs (AMD EPYC, Intel Xeon).", "r²SCAN optical spectrum in VASP, 4 runs (99 atoms): 1,214 to 1,854 s each on 16 vCPUs (AMD EPYC, Intel Xeon)."]}